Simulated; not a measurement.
{"formula": "Bi4MgO8", "space_group": "P1", "property": "effective masses", "method": {"name": "r²SCAN without spin–orbit coupling or phonons, as the bare bands' conductivity masses, averaged over each edge's carriers at 300 K", "program": "The DFT code and BoltzTraP2 26.3.1", "known_error": "In our tests against HSE06 with spin–orbit coupling, r²SCAN's mean masses were 8% off for the electrons of 12 semiconductors and 13% off for the holes of nine, which were mostly too light."}, "notes": ["A carrier's mass is the harmonic mean over directions.", "The distance to the next band is the least at one k-point, among the states within 0.1 eV of the edge.", "Spin–orbit coupling on its heavy atoms can change the masses markedly.", "Coordinates of k are in the reciprocal axes of the conventional cell.", "The remaining notes are on the crystal's structure and ground state.", "The gap in r²SCAN is typically 20 to 30% too narrow, by our tests."], "caution": "The crystal's structure or ground state is in some doubt; see the notes after the results.", "values": {"electron_mass_mₑ": 0.79, "electron_masses_by_direction_mₑ": {"at 12° from [011]": 0.35, "at 14° from [1−11]": 1.3, "at 14° from the normal to the bc plane": 5.7}, "electron_density_of_states_mass_mₑ": 2.0, "effective_density_of_conduction_states_at_300_K_per_cm3": 6.9e+19, "conduction_bottom_at": "near k = (0.17, 0.05, 0.41)", "distance_to_the_next_conduction_band_eV": 1.55, "hole_mass_mₑ": 1.1, "hole_masses_by_direction_mₑ": {"at 10° from [011]": 0.46, "at 15° from [01−1]": 2.3, "at 8° from the normal to the bc plane": 7.5}, "hole_density_of_states_mass_mₑ": 2.8, "effective_density_of_valence_states_at_300_K_per_cm3": 1.2e+20, "valence_top_at": "near k = (−0.21, 0.06, 0.43)", "distance_to_the_next_valence_band_eV": 0.29}, "structure": {"cell": {"a": 5.727, "b": 6.18, "c": 6.468, "alpha": 107.2, "beta": 89.02, "gamma": 111.44}, "sites": [["Bi", "1a", 0, 0, 0], ["Bi", "1a", 0.2276, 0.4653, 0.6686], ["Bi", "1a", 0.4481, 0.9224, 0.2748], ["Bi", "1a", 0.7854, 0.5751, 0.418], ["Mg", "1a", 0.6563, 0.3473, 0.9085], ["O", "1a", 0.2316, 0.7715, 0.9631], ["O", "1a", 0.1725, 0.678, 0.4337], ["O", "1a", 0.2148, 0.144, 0.3088], ["O", "1a", 0.2825, 0.2472, 0.8786], ["O", "1a", 0.7888, 0.8629, 0.7025], ["O", "1a", 0.7382, 0.7039, 0.0953], ["O", "1a", 0.8313, 0.3641, 0.6438], ["O", "1a", 0.7713, 0.2083, 0.1083]], "relaxed_in": "r²SCAN", "starting_structure": "a calculated one from the Materials Project"}, "ground_state": {"method": "r²SCAN", "program": "dft", "energy_above_hull_meV_per_atom": 101, "magnetic_order": "none"}, "notes_on_the_results": {"notes": ["The remaining notes are on the crystal's structure and ground state.", "The crystal's relaxation moved far from the starting structure.", "Another structure of this formula, one from the Materials Project in space group P-1, lies 12 meV per atom below the crystal."]}, "run_times": {"this_property": ["r²SCAN single point with band energies, 5 runs (13 atoms, 48 k-points): from 16 s (bands at 268 k-points) to 24 s (bands at 320 k-points) on 16 vCPUs (AMD EPYC), summing to 98 s.", "r²SCAN single point with band energies (13 atoms, 48 k-points, bands at 2 k-points): 12 s on 4 vCPUs (AMD EPYC).", "BoltzTraP2, band interpolation and Boltzmann transport (13 atoms, 3 bands, 650 irreducible k-points): 14 s on 4 vCPUs (AMD EPYC).", "Together these used 28 vCPU-minutes."]}}